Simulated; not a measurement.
{"formula": "C2H12FeN10O6", "space_group": "P-1", "property": "magnetic ground state among collinear orders", "method": {"name": "r²SCAN+rVV10", "program": "dft", "known_error": "On metals of V to Ni other than oxides and halides in our tests, it told rightly whether a magnet has a net moment or is an antiferromagnet in 82 of 96, made strong magnets' net moments 14% too large on average, and gave moments to 13 of 22 that have no magnetic order. Its competing phases and elements may have used any of our builds. Put on one zero, their energies agreed within 0.13 meV per atom in nine of ten, but about one magnetic run in fifty ended in another state."}, "notes": ["The moments are spins alone, and a site's is that within a sphere whose radius is about 0.4 of its atom's shortest bond.", "A label such as O1 counts that element's sites, in the structure's order.", "Without a U, r²SCAN+rVV10 can turn an insulating salt or complex with moments into a metal.", "r²SCAN+rVV10 can give a metal moments that are too large, or that the real one lacks, and can choose the wrong order."], "caution": "Some of these results are doubtful; see the notes after them.", "values": {"magnetic_order": "ferromagnetic", "kind_of_order_is_decided_in_this_method": false, "net_moment_μB_per_formula_unit": 4.0, "magnetisation_T": 0.17, "site_moments_μB": {"Fe": 3.77, "O1": 0.03, "O2": 0.03, "N5": -0.08}, "spin_polarisation_at_fermi_level_percent": -100, "whole_band_gap_of_the_insulating_spin_eV": 2.12, "list_of_orders": [{"order": "parallel spins", "energy_meV_per_magnetic_atom": 0}, {"order": "spins opposed in none of the Fe–Fe pairs at 6.11 Å, half at 6.64 Å and none at 7.57 Å", "energy_meV_per_magnetic_atom": 0.1}, {"order": "spins opposed in none of the Fe–Fe pairs at 6.11 Å, all at 6.64 Å and none at 7.57 Å", "energy_meV_per_magnetic_atom": 0.2}, {"order": "spins opposed in all of the Fe–Fe pairs at 6.11 Å, all at 6.64 Å and all at 7.57 Å", "energy_meV_per_magnetic_atom": 0.7}]}, "structure": {"cell": {"a": 6.11, "b": 6.64, "c": 7.567, "alpha": 77.64, "beta": 74.96, "gamma": 70.91}, "sites": [["Fe", "1a", 0, 0, 0], ["C", "2i", 0.2005, 0.1251, 0.5663], ["O", "2i", 0.1347, 0.2165, 0.0542], ["O", "2i", 0.3385, 0.8004, 0.9285], ["O", "2i", 0.3608, 0.4538, 0.7996], ["N", "2i", 0.0246, 0.1499, 0.719], ["N", "2i", 0.1141, 0.6814, 0.5228], ["N", "2i", 0.1147, 0.2295, 0.4148], ["N", "2i", 0.1688, 0.728, 0.3431], ["N", "2i", 0.4266, 0.0092, 0.579], ["H", "2i", 0.1574, 0.22, 0.1781], ["H", "2i", 0.2239, 0.305, 0.9584], ["H", "2i", 0.2903, 0.5208, 0.69], ["H", "2i", 0.341, 0.6629, 0.8933], ["H", "2i", 0.4173, 0.8715, 0.812], ["H", "2i", 0.4702, 0.6226, 0.2422]], "relaxed_in": "r²SCAN+rVV10", "starting_structure": "a measured one from the Crystallography Open Database"}, "ground_state": {"method": "r²SCAN+rVV10", "program": "dft", "energy_above_hull_meV_per_atom": 223}, "notes_on_the_results": {"notes": ["By their coarse meshes of k-points, the list's energies can be several meV off.", "The polarisation is averaged over about 0.1 eV, and is negative since it favours the minority spin.", "Its volume ends 9% smaller than in the measured structure from which it began. The calculation leaves out thermal and zero-point expansion.", "The magnetic order is undecided, since the lowest states are too close to rank with confidence. One of them has opposed spins and no net moment, and the values are for another.", "This is the lowest state found from ten collinear starts. The list's distances and energies, per Fe, are from rougher runs with fewer k-points, on the structure relaxed from parallel spins. With the full k-points, and relaxed only where that promised a gain, the best other state of short period (spins opposed in none of the pairs at 6.11 Å, all at 6.64 Å and none at 7.57 Å) lies 0.2 meV per Fe higher. An order that turns over less often, as with two layers up and two down, or unevenly, as with one spin in four, lies closer to parallel spins, at +0.1 meV per Fe with the full k-points, but isn't counted as the best other state. The list leaves out further states, from +2.6 up.", "Other spin states of Fe were relaxed from the one that is given, of a net 4 μB per Fe, with any net moment held. They kept its symmetry, so another distortion could lower them. The state without spin polarisation lies 625 meV per Fe higher. The state of 2 μB lies 662 meV per Fe higher.", "It is a half-metal, with its gap in the majority spin."]}}